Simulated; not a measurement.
{"formula": "Fr2LiYbCl6", "space_group": "Fm-3m", "property": "magnetic ground state among collinear orders", "method": {"name": "r²SCAN+rVV10", "program": "dft", "known_error": "On compounds of Ce, Yb and the actinides in our tests, it told rightly whether a magnet has a net moment or is an antiferromagnet in 29 of 41, and gave moments to 30 of 43 that have no magnetic order."}, "notes": ["The moments are spins alone, and a site's is that within a sphere whose radius is about 0.4 of its atom's shortest bond.", "The values with spin–orbit coupling rest on a further run, with no atom moved and the spins started along c. All the others leave it out.", "Nearly all the compounds of Fr from which the hull is built are copies of like elements' compounds, so a missing competing phase is likelier than usual.", "r²SCAN binds trivalent Yb too weakly, by about 0.6 eV for each Yb atom beyond its usual error, and divalent YbCl₂ by 0.4, in our tests against measurement. It also puts Yb's filled 4f levels too high, which narrows the gap of a compound of divalent Yb or closes it.", "Beside the open 4f shell of trivalent Ce, Eu or Yb, the gap in r²SCAN+rVV10 usually opens at the 4f levels, and was 4 to 8 times too narrow in our tests on five oxides."], "caution": "Some of these results are doubtful; see the notes after them.", "structure": {"cell": {"a": 10.408}, "sites": [["Fr", "8c", 0.25, 0.25, 0.25], ["Li", "4a", 0, 0, 0], ["Yb", "4b", 0.5, 0.5, 0.5], ["Cl", "24e", 0.2505, 0, 0]], "relaxed_in": "r²SCAN+rVV10", "starting_structure": "a guess, made by putting other elements into another crystal's structure, with its cell estimated from like compounds, by learned potentials and a fit to DFT's volumes"}, "values": {"magnetic_order": "ferromagnetic", "kind_of_order_is_decided_in_this_method": false, "net_moment_μB_per_formula_unit": 1.0, "magnetisation_T": 0.041, "site_moments_μB": {"Yb": 0.88}, "with_spin_orbit": {"sizes_of_spin_moments_μB": {"Yb": 0.81}, "net_spin_moment_μB_per_formula_unit": 0.91}, "without_it_on_the_same_k_points": {"sizes_of_spin_moments_μB": {"Yb": 0.88}, "net_spin_moment_μB_per_formula_unit": 1.0}, "list_of_orders_from_another_structure_or_filling": [{"order": "spins opposed in all of the Yb–Yb pairs at 7.34 Å", "energy_meV_per_magnetic_atom": -1.1}, {"order": "spins opposed in 2/3 of the Yb–Yb pairs at 7.34 Å", "energy_meV_per_magnetic_atom": -0.7}, {"order": "spins opposed in 1/3 of the Yb–Yb pairs at 7.34 Å", "energy_meV_per_magnetic_atom": -0.4}, {"order": "parallel spins", "energy_meV_per_magnetic_atom": 0}]}, "ground_state": {"method": "r²SCAN+rVV10", "program": "dft", "energy_above_hull_meV_per_atom": 0}, "notes_on_the_results": {"notes": ["By their coarse meshes of k-points, the list's energies can be several meV off.", "The runs in the list of orders had another structure, spin state or filling of the orbitals than the ground state, so their energies don't measure the coupling of its spins.", "The magnetic order is undecided, since the states that were compared may fill their orbitals differently. The values are for the one that ends lowest.", "This is the lowest state found from 12 collinear starts. The list's distances and energies, per Yb, are from rougher runs with fewer k-points, on one structure close to the final one. With the two compared states relaxed and with the full k-points, the best other state (spins opposed in 2/3 of the pairs at 7.34 Å) lies 111 meV per Yb higher.", "In our runs on such 4f spins, the parallel order and the best opposed one mostly lie within a few meV, so a difference this large probably comes from another filling of the 4f orbitals. So the order is in doubt.", "Parallel spins gain 351 meV per Yb on leaving the crystal's symmetry, under which the electrons share a degenerate level's orbitals equally. That comes from filling some of those orbitals rather than others, together with the distortion, and mostly from the filling if the atoms hardly move.", "Spin–orbit coupling, which the search of orders leaves out, splits an f shell's levels by itself, so the real crystal may gain nothing by distorting.", "A distortion to a lower symmetry strains the crystal by up to 0.5%, which is averaged out in the structure that is given.", "The spins lie far apart for so large a coupling. So the final difference probably comes from a distortion or a state that only one of the orders reached."]}}